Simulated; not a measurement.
{"formula": "Ta3Ge", "space_group": "I-4", "property": "dilute substitutional solute", "of": {"solute": "Si"}, "method": {"name": "r²SCAN supercell, relaxed in a fixed cell and corrected for its strain", "program": "dft", "known_error": "In pure non-magnetic metals, plain r²SCAN missed 22 measured heats of solution by 0.13 eV on average and up to 0.5, 32 changes of volume by 0.6 Å³ and up to 3.8, with transition metals' the worst, and 18 bindings with a vacancy by 0.07 eV and up to 0.2, and all three heats at saturation were 0.3 to 0.7 eV too high; no compound was checked."}, "notes": ["One atom of Si took the place of one of Ge or Ta in a supercell of 48 atoms that repeats every 10.4 Å, and the atoms were relaxed in the fixed cell. Each of four unlike sites was calculated.", "An element's sites are numbered in the order in which the structure lists them.", "The values leave out spin–orbit coupling.", "The remaining notes are on the crystal's structure and ground state.", "A real form can lie above another if it is made at high pressure or temperature. DFT can also misrank two forms, as r²SCAN puts rutile above anatase, and hcp Co above bcc."], "values": {"replaces": "Ge", "heat_of_solution_from_its_element_eV": -1.84, "chemical_potential_of_the_replaced_atom_for_that_heat_from_its_element_eV": -1.24, "heat_of_solution_at_saturation_eV": 0.09, "change_of_volume_Å3_per_solute_atom": -1.9}, "structure": {"cell": {"a": 10.354, "c": 5.157}, "sites": [["Ta", "8g", 0.0152, 0.1441, 0.2404], ["Ta", "8g", 0.084, 0.5986, 0.0205], ["Ta", "8g", 0.1893, 0.7151, 0.4903], ["Ge", "8g", 0.0271, 0.2093, 0.7366]], "relaxed_in": "r²SCAN", "starting_structure": "a calculated one from the Materials Project"}, "ground_state": {"method": "r²SCAN", "program": "dft", "energy_above_hull_meV_per_atom": 19, "magnetic_order": "none"}, "notes_on_the_results": {"notes": ["Its heat of solution on Ge is −1.84 eV, counted from Si (space group Fd-3m), so dissolving it gives off heat. That is for the growth of the host that favours the solute most, with a chemical potential, counted from the element at 0 K, of −1.24 eV for Ge, in equilibrium with elemental Ta. The heat would be 0.70 eV on Ta3, 0.93 eV on Ta2 and 1.65 eV on Ta1, in the growth that favours each. So those differences needn't be site preferences. The Si prefers the site of Ge to that of Ta3 by 2.63 eV where the host is grown poorest in Ge, and the site of Ge to that of Ta3 by 2.27 eV where it is poorest in Ta. At saturation the heat on Ge is 0.09 eV, with chemical potentials, counted from the elements at 0 K, of −1.93 eV for Si and −1.24 eV for Ge, in equilibrium with solid Ta₃Si from the Materials Project. The higher the heat at saturation, the less dissolves.", "With the Si on Ge, relaxing moves the nearest atoms: 9 Ta by 0.03 Å inwards on average. The Si stays on the site, and as nearest neighbours has 9 Ta at 2.58 to 2.89 Å. By the cell's stress and the host's bulk modulus, each atom of Si would shrink the crystal by 1.9 Å³, or 11% of a mean atom's volume. This state has no moments, and no run started with one on the solute.", "On Ta3 the Si would change the volume by −4.5 Å³, and has 3 Ge at 2.62 to 3.38 Å and 10 Ta at 2.68 to 3.32 Å. On Ta2 it would change the volume by −3.1 Å³, and has 7 Ta at 2.63 to 2.99 Å and 2 Ge at 2.71 to 3.09 Å. On Ta1 it would change the volume by −1.5 Å³, ends 0.50 Å off the site, and has 4 Ge at 2.52 to 2.90 Å and 5 Ta at 2.63 to 2.91 Å.", "No site between the atoms was calculated. Each cell was relaxed again after the Si had been pushed 0.3 Å off its place, so that no symmetry could hold it. That gained no more than 0.02 eV. A lower form may still have been missed. Zero-point motion and the entropy of vibrations are left out.", "The remaining notes are on the crystal's structure and ground state.", "The crystal lies 19 meV per atom above another structure of this formula, one from the Materials Project in space group P4_2/n."]}, "run_times": {"this_property": ["Choice of a supercell: 2 s on 16 vCPUs (AMD EPYC).", "r²SCAN single point (16 atoms, 600 k-points): 93 s on 16 vCPUs (AMD EPYC).", "r²SCAN single point, 10 runs: from 71 s (16 atoms, 600 k-points) to 3.6 min (48 atoms, 200 k-points) on 16 vCPUs (AMD EPYC), summing to 23 min.", "r²SCAN relaxation in a fixed cell, 12 runs (48 atoms, 3×3×3 k-mesh): from 35 s (5 steps) to 1.9 min (10 steps) on 16 vCPUs (AMD EPYC), summing to 14 min.", "Together these used 11 vCPU-hours.", "Its runs, timed or not, include those on the perfect crystal, but not any shared ones behind its elements' energies and its competing phases."]}}